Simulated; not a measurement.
{"formula": "K2NiP2O6", "space_group": "R-3m", "property": "magnetic ordering temperature, exchange couplings and magnons", "method": {"name": "r²SCAN+U (U = 2.4 eV on Ni) fit to collinear orders' energies, with a classical Monte Carlo", "program": "The DFT code and UppASD 6.0.2", "known_error": "On oxides and fluorides with a U it was mostly too low, and came within a quarter of the measured ordering temperature for 7 of 9 in our first test but only 1 of 11 in a second, where it gave 0.1 to 2 times the measured one, and it was far too high for a ferromagnetic iodide."}, "notes": ["The couplings are from the energies of collinear orders, with the relaxed crystal held. 6 runs were made, in cells of up to 22 atoms. The k-meshes have 32 to 36 points.", "They are fitted to E = −Σ J e·e over pairs of unit vectors, so a positive J favours parallel spins. There are 3 couplings, out to 8.3 Å, which take in those of longer bonds. They have as many terms as there are energies, so nothing tests the fit.", "The magnons are from linear spin-wave theory without anisotropy.", "The Curie–Weiss temperature is much rougher than an ordering temperature, and can have the wrong sign where couplings compete.", "A coupling's neighbours are the number of such pairs that an atom of its first site has, on average.", "With the same couplings, quantum spins S would have mean-field and Curie–Weiss temperatures (S + 1)/S times as large as these classical ones.", "With a U the couplings and magnons may still be too strong. Classical spins order too low, which can hide that in the temperature.", "The remaining notes are on the crystal's structure and ground state.", "In our tests on oxides of divalent Mn or Ni, the gap in r²SCAN with a U was mostly too narrow, by up to 1.8 eV.", "r²SCAN+U can choose the wrong magnetic order, or give one to a crystal that really has none."], "caution": "The crystal's structure or ground state is in some doubt; see the notes after the results.", "values": {"neel_temperature_K": 19, "mean_field_temperature_K": 22, "curie_weiss_temperature_K": -15, "model_keeps_the_order": true, "magnon_bandwidth_meV": 6.3, "fastest_magnon_speed_km_per_s": 4.0, "slowest_magnon_speed_km_per_s": 2.9, "mean_spins_with_what_they_induce_μB": {"Ni": 2.0}, "chief_couplings": [{"pair": "Ni–Ni", "distance_Å": 5.5, "neighbours": 6, "spins": "parallel", "J_meV": 0.15}, {"pair": "Ni–Ni", "distance_Å": 6.27, "neighbours": 6, "spins": "opposed", "J_meV": -0.39}, {"pair": "Ni–Ni", "distance_Å": 8.34, "neighbours": 6, "spins": "opposed", "J_meV": -0.43}]}, "structure": {"cell": {"a": 5.504, "c": 16.221}, "sites": [["K", "6c", 0, 0, 0.2249], ["Ni", "3a", 0, 0, 0], ["P", "6c", 0, 0, 0.4329], ["O", "18h", 0.155, 0.845, 0.5916]], "relaxed_in": "r²SCAN+U (U = 2.4 eV on Ni)", "starting_structure": "a calculated one from the Alexandria database"}, "ground_state": {"method": "r²SCAN+U", "program": "dft", "energy_above_hull_meV_per_atom": 86, "magnetic_order": "antiferromagnetic"}, "notes_on_the_results": {"notes": ["All of one atom's couplings add up to: Ni +5.79 meV. In such a sum each counts as positive where it favours this order. In the model, parallel spins lie 4.9 meV per spin above this order, with the structure held.", "In the model this order is stable against every small turn, so no spiral, canting or other order lies lower.", "The remaining notes are on the crystal's structure and ground state.", "The lowest calculated mixture of competing phases rests on the fitted energy of Ni, with which that metal's compounds are usually off by 0.1 eV for each of its atoms, and seldom by over 0.3. Alloys and other metal-rich compounds of Ni are left out in r²SCAN+U, and one of them might lower the mixture."]}, "run_times": {"this_property": ["r²SCAN+U single point, 6 runs (22 atoms, spin-polarised): from 13 s (32 k-points) to 21 s (36 k-points) on 4 vCPUs (Intel Xeon), summing to 1.8 min.", "UppASD, classical Heisenberg Monte Carlo temperature scan with the model's ground state and spin waves (2 spins and 18 couplings per cell, supercells of some thousands of spins): 15 s on 16 vCPUs (AMD EPYC).", "Together these used 11 vCPU-minutes."]}}